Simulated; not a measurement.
{"formula": "AcPaSi2O8", "space_group": "I-4m2", "property": "spin–orbit splittings at the band edges", "method": {"name": "r²SCAN with spin–orbit coupling", "program": "dft", "known_error": "In our tests on 11 semiconductors with no atom heavier than tellurium, r²SCAN's split-off energies were typically 5% under the measured ones (in Carrier and Wei, arXiv:cond-mat/0403409), while its gaps are usually too narrow, and its spin splittings have had only one test against measurement (Sakano et al., arXiv:1205.3005)."}, "notes": ["The bands, and so the gap, were made self-consistent with spin–orbit coupling, with no atom moved.", "Coordinates of k are in the reciprocal axes of the conventional cell.", "The remaining notes are on the crystal's structure and ground state.", "Few compounds of Pa have been made, so a missing competing phase is likelier than usual.", "Where empty 5f levels set the gap, that in r²SCAN can be far narrower than a hybrid functional's, and we haven't tested it against measurement.", "With spin–orbit coupling a gap in r²SCAN is usually too narrow, so it needn't be nearer the real one than the gap without."], "structure": {"cell": {"a": 7.207, "c": 6.28}, "sites": [["Ac", "2a", 0, 0, 0], ["Pa", "2c", 0, 0.5, 0.25], ["Si", "2b", 0, 0, 0.5], ["Si", "2d", 0, 0.5, 0.75], ["O", "8i", 0.1869, 0, 0.6528], ["O", "8i", 0.3346, 0, 0.0729]], "relaxed_in": "r²SCAN", "starting_structure": "a calculated one from the Alexandria database"}, "values": {"r²SCAN_gap_without_the_coupling_eV": 2.95, "r²SCAN_gap_with_the_coupling_eV": 2.62, "valence_top_at": "zone-boundary point k = (1, 0, 0)", "conduction_bottom_at": "near k = (0.38, 0.35, 0.52)", "valence_spin_splitting_meV": 0, "valence_spin_splitting_coefficient_α_eV_Å": "under 0.05", "conduction_spin_splitting_meV": 38}, "ground_state": {"method": "r²SCAN", "program": "dft", "energy_above_hull_meV_per_atom": 75, "magnetic_order": "none"}, "notes_on_the_results": {"notes": ["Without the coupling, neither edge is a threefold level that lies clear of the other bands, so no split-off energy is given.", "Spins at the valence edge: the band's two branches lie within 1 meV of each other. Near the zone-boundary point k = (1, 0, 0) they have no splitting that is linear in k, or one with a coefficient under 0.05 eV Å. The fit gives about 0.025, which is too small to be resolved here.", "Spins at the conduction edge: the band's two branches lie 38 meV apart. The edge is a valley away from the k-points at which time reversal makes them meet, so it has no linear coefficient. Of such points the band comes nearest to the edge at the zone-boundary point k = (0.5, 0, 0.5), 21 meV higher, near which its branches part by 2αk, with α of 0.12 eV Å along [0 1 0], 0.06 along [1 0 −1], and next to nothing at right angles to both."]}, "run_times": {"this_property": ["r²SCAN+SOC single point with band energies (12 atoms, 4×4×4 k-mesh, with a search for the band edges over many further k-points): 82 s on 16 vCPUs (Intel Xeon)."]}}